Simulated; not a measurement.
{"material": "amorphous B₂Ca₂O₅ on 4H-SiC", "family": "amorphous insulators on GaN and silicon carbide", "design": {"channel": "4H-SiC", "host": "B", "guest": "Ca", "share": 0.5, "nitrogen": 0}, "what": "one cell of amorphous B₂Ca₂O₅", "formula": "Ca28B28O70", "method": "Quenched from the melt with the learned potential PET-MAD, which also gave the vibrations, and relaxed with its cell in r²SCAN (our DFT code). The gap with vibrations is from one snapshot, so its difference from the gap at rest is noisy. A gap is at Γ. It passes over one filled level for every 20 anions, and up to as many empty ones that are spread over fewer than ten atoms. The optical permittivity is from r²SCAN in VASP.", "check_against_measurements": {"summary": "Barriers for holes were compared with 18 photoemission values from three groups, mostly of simple oxides on GaN. A change of insulator within one group's values was 0.63 eV off, against 1.03 eV for predicting no change, but among the metal oxides alone it was hardly better than predicting no change. Barriers for electrons failed the same check (1.6 eV off, no better than no change), and oxynitrides, the interface's own dipole and the other properties are unchecked.", "properties": {"barrier for holes": {"bar": "missed, with an error in a change of 0.63 eV, where 0.5 was allowed and predicting no change gives 1.03", "least_change_taken_as_resolved": "0.65 eV"}}, "failed": {"barrier for electrons": "an error in a change of 1.63 eV, against a bar of 0.50 and 1.60 for predicting no change"}}, "known_limit": "Against 12 measured cases on GaN and SiC, ten of this method's conduction edges were within about 0.8 eV, as often high as low. MgO's was about 3 eV too low, and that of an oxide of Al and Ti 1.5 eV too high. So a change in the barrier for electrons between insulators was no better than predicting none.", "caveats": ["By our own rule, a cell is partly crystallised if its cations' strongest Bragg peak is over half a perfect crystal's. Glassy ones have 0.15 to 0.4 of it, and some lie between.", "The hybrid's gaps of these glasses can miss those of real films by about 2 eV either way. Silica's is 9.9 eV against a measured 8.9 (Afanas'ev and Stesmans, 2000), and MgO's barriers on GaN are 2.3 eV for holes and 0.1 for electrons, against a measured 1.2 and 2.8 (Supardan and colleagues, 2019)."], "quench_ps": 14.1, "partly_crystallised": false, "density_g_cm3": 2.231, "optical_permittivity_zz": 2.427, "gap_ev": {"r2scan": 4.199, "hse06": 5.248, "dielectric_dependent_pbe0": 7.474, "dielectric_dependent_pbe0_with_vibrations": 7.288}, "cations": {"B": {"anions_around": 2.964, "median_bond_angstrom": 1.377}, "Ca": {"anions_around": 5.679, "median_bond_angstrom": 2.37}}, "largest_force_left_ev_angstrom": 0.021, "structure_from_learned_potential": {"lattice_angstrom": [[12.476, 0.0, 0.0], [0.0, 12.476, 0.0], [0.0, 0.0, 12.476]], "sites_fractional": [["B", 0.4997, 0.6657, 0.1676], ["O", 0.6162, 0.4799, 0.4396], ["O", 0.8042, 0.6556, 0.777], ["O", 0.3283, 0.1593, 0.9175], ["O", 0.1004, 0.7979, 0.3826], ["B", 0.8458, 0.2906, 0.2155], ["Ca", 0.0936, 0.4512, 0.9383], ["Ca", 0.3722, 0.4906, 0.1674], ["O", 0.355, 0.2103, 0.2245], ["B", 0.3941, 0.8167, 0.448], ["Ca", 0.4759, 0.2783, 0.3381], ["O", 0.6087, 0.9035, 0.2623], ["O", 0.2478, 0.3334, 0.912], ["B", 0.6354, 0.1175, 0.3871], ["O", 0.9043, 0.9904, 0.054], ["B", 0.1865, 0.3292, 0.5854], ["B", 0.0295, 0.3108, 0.161], ["O", 0.7876, 0.2348, 0.2909], ["B", 0.8117, 0.2695, 0.6284], ["B", 0.6568, 0.9338, 0.653], ["B", 0.3536, 0.2133, 0.5574], ["B", 0.7762, 0.5614, 0.824], ["O", 0.0895, 0.639, 0.9815], ["Ca", 0.2543, 0.6556, 0.9088], ["Ca", 0.7286, 0.347, 0.4451], ["O", 0.9497, 0.8888, 0.2073], ["O", 0.3335, 0.9268, 0.7436], ["B", 0.1859, 0.4843, 0.7051], ["Ca", 0.0309, 0.9828, 0.3311], ["O", 0.7316, 0.6991, 0.9868], ["B", 0.5572, 0.9981, 0.2377], ["O", 0.6055, 0.6921, 0.5084], ["Ca", 0.6661, 0.6407, 0.3432], ["O", 0.2851, 0.2835, 0.6155], ["O", 0.8134, 0.2038, 0.7176], ["O", 0.3017, 0.8465, 0.9149], ["O", 0.5986, 0.687, 0.1186], ["Ca", 0.3424, 0.0486, 0.2985], ["B", 0.906, 0.967, 0.9432], ["O", 0.7337, 0.3519, 0.6317], ["Ca", 0.3965, 0.2678, 0.778], ["O", 0.679, 0.5116, 0.7982], ["O", 0.3597, 0.9151, 0.4224], ["Ca", 0.4218, 0.8684, 0.052], ["B", 0.8423, 0.4722, 0.2897], ["O", 0.0674, 0.326, 0.0623], ["O", 0.2734, 0.523, 0.6422], ["O", 0.0824, 0.9507, 0.7108], ["O", 0.6223, 0.823, 0.647], ["O", 0.4306, 0.1718, 0.6247], ["O", 0.4014, 0.6997, 0.133], ["O", 0.1546, 0.5375, 0.7913], ["B", 0.331, 0.837, 0.807], ["Ca", 0.2001, 0.0009, 0.8678], ["O", 0.1391, 0.3922, 0.6654], ["O", 0.5713, 0.2982, 0.1724], ["O", 0.4533, 0.5557, 0.6124], ["O", 0.4133, 0.3687, 0.01], ["Ca", 0.5362, 0.4439, 0.8834], ["O", 0.3445, 0.1888, 0.4528], ["Ca", 0.9383, 0.7194, 0.2625], ["O", 0.9247, 0.1187, 0.3562], ["Ca", 0.6395, 0.5359, 0.6123], ["B", 0.8747, 0.9323, 0.1441], ["Ca", 0.4493, 0.5478, 0.423], ["O", 0.1407, 0.1784, 0.8836], ["Ca", 0.6138, 0.1869, 0.6495], ["Ca", 0.4163, 0.9895, 0.5963], ["O", 0.3558, 0.7206, 0.4143], ["B", 0.2357, 0.2183, 0.9093], ["O", 0.8161, 0.5743, 0.2659], ["O", 0.6548, 0.4173, 0.0326], ["O", 0.2725, 0.4957, 0.0048], ["O", 0.1147, 0.6732, 0.1736], ["O", 0.942, 0.6471, 0.0951], ["O", 0.3618, 0.4237, 0.3278], ["O", 0.3422, 0.7339, 0.7697], ["Ca", 0.7868, 0.5526, 0.0777], ["O", 0.4626, 0.8152, 0.543], ["B", 0.7163, 0.8724, 0.2461], ["B", 0.1975, 0.9924, 0.1478], ["B", 0.0536, 0.6527, 0.086], ["Ca", 0.4311, 0.1864, 0.0753], ["O", 0.5066, 0.5952, 0.251], ["O", 0.844, 0.5083, 0.8967], ["O", 0.5754, 0.8076, 0.9659], ["B", 0.0946, 0.9039, 0.6197], ["Ca", 0.9207, 0.6964, 0.9161], ["O", 0.821, 0.3984, 0.2017], ["B", 0.8217, 0.1368, 0.343], ["O", 0.7604, 0.7896, 0.2966], ["O", 0.6121, 0.2021, 0.4504], ["B", 0.3141, 0.3995, 0.9755], ["O", 0.7666, 0.9327, 0.1667], ["O", 0.0457, 0.9287, 0.5176], ["O", 0.8777, 0.4333, 0.3823], ["B", 0.6147, 0.3589, 0.1053], ["Ca", 0.2342, 0.2967, 0.3282], ["O", 0.4009, 0.4524, 0.768], ["B", 0.5668, 0.7742, 0.5633], ["O", 0.1431, 0.3108, 0.4906], ["O", 0.7376, 0.0747, 0.3779], ["Ca", 0.2472, 0.7617, 0.2566], ["O", 0.5547, 0.0794, 0.3191], ["O", 0.1648, 0.0482, 0.2398], ["Ca", 0.7141, 0.8081, 0.8294], ["O", 0.944, 0.0521, 0.8865], ["Ca", 0.0282, 0.1386, 0.023], ["Ca", 0.985, 0.2909, 0.417], ["Ca", 0.7466, 0.3393, 0.8219], ["O", 0.7475, 0.9486, 0.7097], ["B", 0.3816, 0.5071, 0.6774], ["O", 0.2787, 0.9164, 0.167], ["O", 0.1526, 0.8092, 0.5797], ["B", 0.6344, 0.736, 0.0205], ["B", 0.1014, 0.835, 0.4805], ["O", 0.9281, 0.247, 0.1604], ["O", 0.8775, 0.8713, 0.9015], ["O", 0.5932, 0.0109, 0.6129], ["Ca", 0.9022, 0.0402, 0.7182], ["O", 0.1605, 0.0158, 0.0487], ["O", 0.0712, 0.3321, 0.2571], ["O", 0.5743, 0.2839, 0.8092], ["O", 0.8651, 0.249, 0.538], ["O", 0.4918, 0.0148, 0.154], ["Ca", 0.3084, 0.7004, 0.6052]]}, "structure_after_r2scan": {"lattice_angstrom": [[12.56, -0.108, -0.504], [-0.108, 12.426, -0.274], [-0.504, -0.274, 12.162]], "sites_fractional": [["B", 0.4949, 0.6465, 0.14], ["O", 0.5984, 0.4652, 0.4248], ["O", 0.8163, 0.6583, 0.7866], ["O", 0.317, 0.1504, 0.8936], ["O", 0.0787, 0.7994, 0.3894], ["B", 0.8477, 0.2924, 0.2144], ["Ca", 0.0924, 0.4475, 0.9276], ["Ca", 0.3074, 0.5473, 0.184], ["O", 0.3517, 0.2105, 0.2155], ["B", 0.3875, 0.8164, 0.4503], ["Ca", 0.4779, 0.312, 0.3294], ["O", 0.5955, 0.898, 0.2299], ["O", 0.2359, 0.3234, 0.899], ["B", 0.6354, 0.1203, 0.3773], ["O", 0.9018, 0.0079, 0.075], ["B", 0.198, 0.3234, 0.5757], ["B", 0.02, 0.3188, 0.1591], ["O", 0.7916, 0.2385, 0.2878], ["B", 0.8098, 0.2779, 0.6339], ["B", 0.6628, 0.9327, 0.664], ["B", 0.3637, 0.2186, 0.5526], ["B", 0.7863, 0.5643, 0.8284], ["O", 0.102, 0.6322, 0.9902], ["Ca", 0.2726, 0.6444, 0.9209], ["Ca", 0.7288, 0.3497, 0.4435], ["O", 0.9396, 0.8951, 0.2235], ["O", 0.3206, 0.8933, 0.721], ["B", 0.1902, 0.4864, 0.6968], ["Ca", 0.036, 0.9952, 0.3462], ["O", 0.7483, 0.686, 0.0051], ["B", 0.558, 0.0011, 0.2109], ["O", 0.6002, 0.6849, 0.5024], ["Ca", 0.655, 0.638, 0.3287], ["O", 0.3021, 0.295, 0.6095], ["O", 0.8065, 0.2112, 0.7218], ["O", 0.3108, 0.8494, 0.9107], ["O", 0.6004, 0.6475, 0.1062], ["Ca", 0.3587, 0.0608, 0.3065], ["B", 0.8976, 0.9722, 0.9623], ["O", 0.7323, 0.3593, 0.6317], ["Ca", 0.3999, 0.2777, 0.784], ["O", 0.6837, 0.521, 0.804], ["O", 0.351, 0.9149, 0.4255], ["Ca", 0.4408, 0.8577, 0.0488], ["B", 0.8426, 0.4791, 0.3017], ["O", 0.0569, 0.3333, 0.0607], ["O", 0.2707, 0.5324, 0.6357], ["O", 0.0671, 0.9404, 0.7333], ["O", 0.6304, 0.819, 0.6498], ["O", 0.429, 0.1648, 0.6262], ["O", 0.4083, 0.6718, 0.0724], ["O", 0.1589, 0.5353, 0.7869], ["B", 0.3334, 0.821, 0.8044], ["Ca", 0.2036, 0.9923, 0.8705], ["O", 0.1468, 0.3901, 0.649], ["O", 0.5745, 0.2985, 0.1637], ["O", 0.453, 0.555, 0.6136], ["O", 0.4164, 0.3569, 0.9772], ["Ca", 0.5391, 0.466, 0.8895], ["O", 0.3591, 0.2047, 0.4427], ["Ca", 0.9204, 0.7291, 0.2743], ["O", 0.926, 0.1253, 0.361], ["Ca", 0.6344, 0.5278, 0.613], ["B", 0.8678, 0.9429, 0.1555], ["Ca", 0.4431, 0.5609, 0.4229], ["O", 0.1268, 0.1648, 0.8733], ["Ca", 0.6123, 0.1931, 0.6478], ["Ca", 0.4196, 0.9841, 0.6099], ["O", 0.3371, 0.7221, 0.4162], ["B", 0.2245, 0.209, 0.8897], ["O", 0.8134, 0.5784, 0.2721], ["O", 0.6705, 0.4009, 0.0259], ["O", 0.2723, 0.4788, 0.0093], ["O", 0.1616, 0.661, 0.1828], ["O", 0.9731, 0.6423, 0.1194], ["O", 0.347, 0.4381, 0.3213], ["O", 0.355, 0.7154, 0.7806], ["Ca", 0.812, 0.5371, 0.0786], ["O", 0.468, 0.8157, 0.5394], ["B", 0.7046, 0.8719, 0.2309], ["B", 0.2129, 0.9808, 0.1474], ["B", 0.0812, 0.6446, 0.1005], ["Ca", 0.4248, 0.1869, 0.0643], ["O", 0.4841, 0.616, 0.2448], ["O", 0.8581, 0.5061, 0.8978], ["O", 0.5902, 0.787, 0.9704], ["B", 0.0765, 0.8957, 0.6377], ["Ca", 0.9343, 0.7007, 0.9359], ["O", 0.8291, 0.4015, 0.2089], ["B", 0.823, 0.1415, 0.3413], ["O", 0.745, 0.7897, 0.2855], ["O", 0.612, 0.2043, 0.4436], ["B", 0.3137, 0.3884, 0.9658], ["O", 0.7593, 0.9379, 0.1641], ["O", 0.0349, 0.9316, 0.5313], ["O", 0.8747, 0.4465, 0.4006], ["B", 0.6222, 0.3504, 0.0962], ["Ca", 0.2344, 0.3005, 0.3178], ["O", 0.3958, 0.466, 0.7729], ["B", 0.5692, 0.7699, 0.5612], ["O", 0.151, 0.2832, 0.4811], ["O", 0.7386, 0.0818, 0.3717], ["Ca", 0.2272, 0.8092, 0.2811], ["O", 0.5546, 0.0722, 0.3056], ["O", 0.1763, 0.0075, 0.2519], ["Ca", 0.7211, 0.804, 0.8403], ["O", 0.9247, 0.0524, 0.8979], ["Ca", 0.0344, 0.1399, 0.0244], ["Ca", 0.9844, 0.304, 0.4297], ["Ca", 0.7448, 0.3469, 0.8336], ["O", 0.7565, 0.9474, 0.7238], ["B", 0.3793, 0.5157, 0.6773], ["O", 0.3032, 0.917, 0.1577], ["O", 0.1218, 0.7965, 0.5946], ["B", 0.6465, 0.7117, 0.0244], ["B", 0.0786, 0.8328, 0.4925], ["O", 0.9212, 0.2497, 0.1513], ["O", 0.8762, 0.8683, 0.9322], ["O", 0.5957, 0.0089, 0.6271], ["Ca", 0.9011, 0.0532, 0.7228], ["O", 0.1661, 0.0157, 0.0522], ["O", 0.0619, 0.3422, 0.2618], ["O", 0.5754, 0.3003, 0.8004], ["O", 0.8685, 0.2598, 0.5481], ["O", 0.5055, 0.0279, 0.1177], ["Ca", 0.2943, 0.7127, 0.6099]]}, "run_times": ["r²SCAN and HSE06 on the channel's crystal in our DFT code (8 atoms): 8 s on 16 vCPUs (Intel Xeon).", "melt, quench and vibrations of the glass with PET-MAD, 6 runs (126 atoms): 2,785 to 2,914 s each on 4 vCPUs (AMD EPYC).", "r²SCAN relaxation of the glass in our DFT code, 6 runs (126 atoms): 351 to 1,269 s each on 16 vCPUs (AMD EPYC).", "levels of the glass in our DFT code, once with HSE06 and twice with dielectric-dependent PBE0, 6 runs (126 atoms): 346 to 601 s each on 16 vCPUs (AMD EPYC, Intel Xeon).", "melt and quench of the insulator on the channel with PET-MAD, 10 runs (297 atoms): 1,559 to 2,600 s each on 16 vCPUs (AMD EPYC).", "r²SCAN relaxation of the stack in our DFT code, 10 runs (393 atoms): 287 to 951 s each on 16 vCPUs (AMD EPYC, Intel Xeon)."]}